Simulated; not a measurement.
{"formula": "Cs4LaPm3Se8", "space_group": "R-3m", "property": "band gap", "method": {"name": "HSE06, without phonons or spin–orbit coupling", "program": "our DFT code", "known_error": "In our tests on six semiconductors with 4f electrons in the core, HSE06's gap was narrower than the measured one, mostly an edge of absorption, by 0.35 eV on average and by up to 0.6."}, "notes": ["Whether the gap is direct is left open, since the calculated cell is nearly 4 copies of a smaller one, whose bands it folds together.", "Real 4f levels can lie within the gap, and absorb light below it.", "The remaining notes are on the crystal's structure and ground state.", "Pm is calculated as trivalent, with its 4f electrons held in the core, so their moment and levels are left out. Its PAW file is pslibrary's, regenerated with an added f projector that was set by agreement with VASP."], "structure": {"cell": {"a": 8.705, "c": 24.998}, "sites": [["Cs", "3a", 0, 0, 0], ["Cs", "9e", 0.5, 0, 0], ["La", "3b", 0, 0, 0.5], ["Pm", "9d", 0.5, 0, 0.5], ["Se", "6c", 0, 0, 0.2302], ["Se", "18h", 0.164, 0.836, 0.1027]], "relaxed_in": "r²SCAN+rVV10", "starting_structure": "a calculated one from the Alexandria database"}, "values": {"band_gap_eV": 2.64, "gap_type": null, "least_direct_gap_eV": null}, "ground_state": {"method": "r²SCAN+rVV10", "program": "our DFT code", "energy_above_hull_meV_per_atom": 2, "band_gap_eV": 2.17, "magnetic_order_without_4f_moments": "none"}, "run_times": {"this_property": ["Our DFT code, HSE06 single point with band energies (16 atoms, 25 k-points, bands at 3 k-points): 3.1 min on 16 vCPUs (Intel Xeon)."]}}